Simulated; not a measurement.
{"material": "amorphous SiO₂/largely crystalline HfO₂ with an oxide layer of 50% Ga and 50% Gd", "family": "dipole layers between amorphous silica and largely crystalline hafnia", "design": {"dopant": "Ga", "codopant": "Gd", "share": 50}, "added_cations_1e14_per_cm2": {"Ga": 3.63, "Gd": 3.63}, "method": "Learned potentials made this structure. NEP89 quenched the two films, and PET-MAD relaxed them, and then, with every mass set to 25 u, melted the middle of the stack at 5000 K, held it at 3200 K for 4.5 ps, cooled it to 1400 K in 9 ps and then to 100 K, and relaxed it. r²SCAN in VASP at 420 eV (PAW, Γ point, dipole correction) then relaxed it for up to 12 steps, towards 0.12 eV/Å. Atoms tagged 0 stayed where the potentials put them, and those tagged 2 moved as one body. A threshold shift is the vacuum step of a blank, which is the same stack with a layer of HfO₂, less this stack's. The learned potential is poor for open 4f shells, so it melted Y in place of Gd, and only the DFT relaxation tells the two apart. There Gd is trivalent, with its 4f electrons held in the core, so their levels are left out of the gap. Our DFT code has no PAW file of Eu, Gd or Yb with 4f in the core, so VASP calculated these cells. The undoped ones are our DFT code's.", "check_against_measurements": "This method missed its check: for six elements, differences between mean shifts were 0.32 V off, where 0.25 was allowed and predicting no change gives 0.44. That supports a large change's direction, and not its size. The other quantities are unchecked. No measured shift was compared for Ga. Measured with Gd alone, in other stacks: about −0.35 V from a cap of unknown dose, though +0.11 V without the gate's silicon overlayer (Caraveo-Frescas et al., Applied Physics Letters, 2012).", "limits": "There is no silicon channel, gate metal or fixed charge, and the layer was put at the interface by hand. The potentials have no explicit long-range electrostatics. PET-MAD's energies favour large dipoles more than r²SCAN's do, so it probably exaggerates differences between layers. The slab's free faces can set its gap. The melt's height is fixed by an assumed volume for each oxide, which the added thickness mostly repeats.", "note": "This is one small glass. Its step scatters from glass to glass by 0.6 to 1.2 V, depending on the layer, so only the mean of many is a prediction. A state's shares are of its weight inside VASP's PAW spheres, and another division would give other shares.", "zero_of_the_shifts": "The blank only adds HfO₂ to HfO₂, which should shift nothing, yet its vacuum step lies 0.26 ± 0.05 V from that of the stack with no layer, for an unknown cause. So the zero of these shifts is unsure by about that much, and those from the blank were mostly more negative than the measured ones. This layer's mean shift is negative from the blank and positive from the stack with no layer, so the calculation doesn't show which way it moves a threshold.", "threshold_shift_of_all_cells_V": {"mean": -0.247, "standard_error": 0.072, "cells": 127, "mean_from_the_stack_with_no_layer": 0.017}, "r2SCAN": {"vacuum_step_hafnia_less_silica_eV": -1.569, "slab_gap_eV": 3.769, "highest_filled_state_shares": {"O": 0.93, "Si": 0.0, "Hf": 0.07, "Gd": 0.0, "Ga": 0.0}, "lowest_empty_state_shares": {"O": 0.3, "Si": 0.01, "Hf": 0.42, "Gd": 0.1, "Ga": 0.16}, "threshold_shift_V": 0.399, "largest_force_left_eV_per_angstrom": 0.269, "dopants": {"Ga": {"effective_coordination_number": 4.06, "oxygen_bond_angstrom": 1.861, "share_of_its_oxygens_on_Si": 0.14, "share_of_its_oxygens_on_Hf": 0.64}, "Gd": {"effective_coordination_number": 4.92, "oxygen_bond_angstrom": 2.27, "share_of_its_oxygens_on_Si": 0.63, "share_of_its_oxygens_on_Hf": 0.37}}, "Si_O_Si_bridges": 41, "oxygens_on_one_Si": 14, "O_O_bonds": 0}, "structure_from_the_learned_potentials": {"cell_angstrom": [10.5, 10.5, 29.0], "elements": "O O O O O Si Si O O O O O O O Si O O Si O O O Si Si Si Si O O Si O O O Si O Si O O O O O O O Si O O O Si O Si O O Si Si O O Si O Si O O Si Si O O O Si O Si O O Si O Si Hf Hf Hf Hf Hf O O O O Hf O O Hf O Hf Hf Hf O O O O Hf O Hf O O O O O O O O O O O O O O O Hf Hf O Hf O Hf O O O Hf O Hf O O O O Hf O Hf O Hf Hf Hf O O O O O O O O O Hf O Gd Ga O Ga O Gd Gd O O O Ga O Ga O Gd O O O O", "tags": "11101111001111100001111010001011000001101101100001000001001011000110000121212121212221212211122211122221221121121221221211112211111121221221221111111111111111111111", "positions_angstrom": [[3.497, 7.213, 13.02], [2.276, 8.062, 10.737], [2.135, 4.649, 10.134], [6.349, 4.383, 5.807], [6.983, 8.884, 9.442], [2.48, 8.271, 12.324], [1.926, 4.442, 11.753], [5.45, 5.977, 11.715], [3.03, 7.819, 6.159], [0.044, 4.913, 8.537], [10.067, 0.369, 10.008], [8.522, 2.071, 11.847], [6.572, 9.022, 16.425], [7.627, 4.648, 11.262], [9.066, 5.631, 15.335], [4.617, 9.996, 6.327], [5.6, 1.878, 5.813], [1.66, 4.864, 8.593], [2.139, 3.711, 7.561], [0.719, 5.243, 12.437], [7.694, 7.317, 11.487], [4.384, 5.87, 12.9], [2.48, 9.135, 9.467], [7.954, 4.515, 6.071], [6.834, 6.053, 10.918], [3.749, 8.804, 8.508], [10.024, 2.492, 7.493], [2.183, 3.877, 5.94], [6.753, 2.652, 9.81], [4.959, 3.397, 7.886], [1.272, 8.438, 13.367], [9.369, 0.613, 11.454], [3.728, 3.622, 5.51], [8.817, 10.15, 6.207], [9.662, 0.844, 5.475], [1.021, 2.878, 5.345], [1.15, 9.013, 8.506], [4.265, 2.33, 10.23], [6.544, 6.354, 9.341], [2.187, 6.271, 7.998], [1.519, 2.894, 12.106], [7.917, 3.15, 10.726], [5.723, 0.973, 8.286], [9.499, 8.387, 9.905], [2.514, 0.094, 10.053], [6.803, 7.678, 8.358], [1.872, 5.429, 5.532], [10.202, 9.527, 8.99], [5.679, 7.827, 7.189], [8.203, 9.964, 11.6], [5.149, 3.364, 6.258], [10.038, 2.383, 5.865], [9.385, 9.998, 7.708], [8.171, 4.303, 7.686], [5.798, 0.552, 6.704], [8.413, 4.95, 14.042], [9.48, 3.697, 8.434], [8.848, 3.365, 5.325], [5.787, 9.085, 13.692], [4.233, 8.568, 6.994], [8.078, 8.645, 10.648], [9.303, 3.208, 9.919], [7.244, 10.468, 6.324], [8.555, 5.945, 5.554], [9.135, 7.288, 6.274], [3.382, 4.666, 12.523], [5.329, 2.339, 9.075], [8.223, 7.359, 7.633], [0.26, 7.228, 6.451], [1.817, 6.752, 6.487], [8.934, 8.699, 5.472], [4.433, 10.008, 13.627], [0.893, 1.31, 23.239], [4.806, 4.692, 19.353], [3.488, 3.061, 22.154], [0.42, 3.936, 17.482], [8.736, 6.56, 22.131], [3.641, 3.121, 19.995], [2.371, 4.809, 21.859], [3.955, 6.524, 19.787], [7.616, 4.811, 21.846], [0.95, 8.187, 15.338], [4.858, 3.065, 23.628], [7.301, 10.055, 23.664], [6.153, 1.309, 23.25], [8.777, 10.05, 19.922], [3.489, 6.562, 22.151], [7.566, 9.666, 18.125], [8.734, 10.06, 22.13], [2.045, 3.058, 23.675], [7.794, 5.969, 16.361], [9.6, 2.0, 14.852], [9.04, 8.236, 17.925], [6.153, 4.81, 23.248], [10.103, 3.06, 23.606], [0.897, 4.808, 23.241], [9.958, 6.968, 15.305], [5.722, 2.67, 18.641], [5.17, 5.909, 14.362], [4.898, 1.317, 21.669], [4.898, 8.311, 21.667], [7.302, 6.56, 23.662], [2.043, 6.561, 23.668], [6.659, 7.838, 18.931], [7.617, 8.31, 21.843], [10.145, 1.314, 21.649], [8.183, 1.112, 17.626], [8.901, 2.601, 19.933], [10.146, 8.314, 21.651], [4.005, 8.265, 17.794], [1.305, 7.1, 19.554], [6.154, 8.308, 23.246], [7.677, 3.158, 18.5], [7.301, 3.062, 23.664], [0.897, 8.311, 23.239], [4.639, 3.364, 15.493], [3.486, 10.064, 22.15], [4.857, 10.064, 23.622], [1.222, 8.62, 17.476], [2.042, 10.061, 23.672], [2.476, 6.892, 18.021], [7.378, 3.372, 16.465], [4.447, 1.289, 19.475], [3.578, 10.026, 20.063], [10.104, 6.562, 23.605], [4.857, 6.562, 23.627], [5.897, 10.337, 19.067], [8.04, 6.434, 18.424], [2.022, 4.928, 17.884], [5.91, 4.709, 15.842], [0.744, 10.344, 19.346], [1.559, 0.201, 17.524], [8.734, 3.061, 22.131], [4.883, 8.502, 19.552], [2.37, 1.313, 21.856], [10.145, 4.809, 21.653], [10.275, 4.489, 15.689], [2.372, 8.314, 21.858], [4.896, 4.815, 21.668], [9.055, 6.787, 20.041], [10.101, 10.066, 23.604], [7.617, 1.31, 21.853], [0.528, 1.964, 17.852], [10.362, 8.369, 19.521], [0.02, 0.586, 12.58], [4.666, 7.839, 15.725], [7.201, 9.649, 14.77], [6.817, 4.914, 19.21], [8.118, 1.799, 15.858], [4.459, 1.11, 13.493], [10.021, 3.654, 13.282], [3.033, 1.386, 11.598], [9.241, 4.623, 18.227], [4.933, 5.486, 17.381], [3.393, 0.998, 17.684], [10.18, 0.328, 14.34], [8.983, 9.543, 14.76], [9.935, 1.093, 19.749], [2.515, 7.088, 15.884], [4.687, 1.351, 15.765], [0.988, 10.357, 15.578], [6.736, 0.931, 15.094], [3.416, 9.64, 12.415], [3.803, 9.75, 15.127]]}, "structure_after_r2SCAN": {"cell_angstrom": [10.5, 10.5, 29.0], "elements": "O O O O O Si Si O O O O O O O Si O O Si O O O Si Si Si Si O O Si O O O Si O Si O O O O O O O Si O O O Si O Si O O Si Si O O Si O Si O O Si Si O O O Si O Si O O Si O Si Hf Hf Hf Hf Hf O O O O Hf O O Hf O Hf Hf Hf O O O O Hf O Hf O O O O O O O O O O O O O O O Hf Hf O Hf O Hf O O O Hf O Hf O O O O Hf O Hf O Hf Hf Hf O O O O O O O O O Hf O Gd Ga O Ga O Gd Gd O O O Ga O Ga O Gd O O O O", "tags": "11101111001111100001111010001011000001101101100001000001001011000110000121212121212221212211122211122221221121121221221211112211111121221221221111111111111111111111", "positions_angstrom": [[3.516, 7.23, 13.007], [2.3, 8.03, 10.714], [2.128, 4.669, 10.127], [6.349, 4.383, 5.807], [6.991, 8.878, 9.453], [2.476, 8.273, 12.299], [1.863, 4.468, 11.728], [5.411, 5.928, 11.644], [3.03, 7.819, 6.159], [0.044, 4.913, 8.537], [10.027, 0.375, 9.983], [8.479, 2.04, 11.821], [6.543, 8.954, 16.274], [7.622, 4.633, 11.231], [8.888, 5.562, 15.229], [4.617, 9.996, 6.327], [5.6, 1.878, 5.813], [1.66, 4.864, 8.593], [2.139, 3.711, 7.561], [0.657, 5.282, 12.396], [7.675, 7.295, 11.492], [4.349, 5.852, 12.83], [2.48, 9.126, 9.463], [7.954, 4.515, 6.071], [6.824, 6.034, 10.899], [3.749, 8.804, 8.508], [10.024, 2.492, 7.493], [2.183, 3.877, 5.94], [6.727, 2.631, 9.807], [4.959, 3.397, 7.886], [1.238, 8.42, 13.312], [9.347, 0.606, 11.431], [3.728, 3.622, 5.51], [8.817, 10.15, 6.207], [9.662, 0.844, 5.475], [1.021, 2.878, 5.345], [1.15, 9.013, 8.506], [4.227, 2.36, 10.209], [6.546, 6.349, 9.327], [2.187, 6.271, 7.998], [1.444, 2.922, 12.066], [7.894, 3.131, 10.702], [5.723, 0.973, 8.286], [9.512, 8.383, 9.92], [2.48, 0.082, 10.06], [6.803, 7.678, 8.358], [1.872, 5.429, 5.532], [10.202, 9.527, 8.99], [5.679, 7.827, 7.189], [8.216, 9.929, 11.63], [5.149, 3.364, 6.258], [10.038, 2.383, 5.865], [9.385, 9.998, 7.708], [8.171, 4.303, 7.686], [5.798, 0.552, 6.704], [8.241, 4.884, 13.934], [9.48, 3.697, 8.434], [8.848, 3.365, 5.325], [5.82, 9.03, 13.527], [4.233, 8.568, 6.994], [8.083, 8.621, 10.659], [9.293, 3.196, 9.918], [7.244, 10.468, 6.324], [8.555, 5.945, 5.554], [9.135, 7.288, 6.274], [3.31, 4.675, 12.503], [5.306, 2.334, 9.068], [8.223, 7.359, 7.633], [0.26, 7.228, 6.451], [1.817, 6.752, 6.487], [8.934, 8.699, 5.472], [4.501, 10.003, 13.524], [0.745, 1.171, 23.075], [4.65, 4.568, 19.228], [3.34, 2.921, 21.99], [0.256, 3.791, 17.34], [8.588, 6.421, 21.967], [3.513, 2.985, 19.854], [2.224, 4.67, 21.694], [3.808, 6.394, 19.648], [7.468, 4.672, 21.682], [0.754, 8.137, 15.238], [4.711, 2.925, 23.463], [7.153, 9.916, 23.5], [6.005, 1.17, 23.086], [8.632, 9.921, 19.772], [3.341, 6.423, 21.987], [7.447, 9.531, 18.011], [8.586, 9.921, 21.966], [1.897, 2.919, 23.511], [7.623, 5.856, 16.269], [9.639, 1.967, 14.839], [8.904, 8.085, 17.798], [6.005, 4.671, 23.083], [9.955, 2.921, 23.442], [0.75, 4.669, 23.077], [9.781, 6.891, 15.181], [5.574, 2.524, 18.477], [5.124, 5.833, 14.284], [4.75, 1.177, 21.504], [4.75, 8.171, 21.503], [7.154, 6.421, 23.498], [1.896, 6.422, 23.504], [6.514, 7.718, 18.779], [7.47, 8.171, 21.679], [9.997, 1.174, 21.485], [8.059, 0.993, 17.511], [8.71, 2.463, 19.802], [9.998, 8.175, 21.487], [3.859, 8.147, 17.663], [1.173, 6.97, 19.387], [6.007, 8.169, 23.082], [7.515, 3.042, 18.372], [7.153, 2.922, 23.5], [0.749, 8.172, 23.074], [4.485, 3.275, 15.34], [3.338, 9.924, 21.986], [4.709, 9.924, 23.458], [1.058, 8.518, 17.354], [1.895, 9.922, 23.507], [2.333, 6.774, 17.849], [7.168, 3.213, 16.332], [4.328, 1.156, 19.349], [3.444, 9.893, 19.911], [9.956, 6.422, 23.441], [4.709, 6.423, 23.463], [5.753, 10.199, 18.906], [7.887, 6.309, 18.312], [1.813, 4.836, 17.693], [5.744, 4.602, 15.751], [0.609, 10.185, 19.245], [1.48, 0.072, 17.458], [8.586, 2.922, 21.967], [4.743, 8.375, 19.405], [2.222, 1.174, 21.692], [9.998, 4.67, 21.489], [10.1, 4.431, 15.589], [2.224, 8.175, 21.693], [4.748, 4.676, 21.504], [8.921, 6.642, 19.9], [9.953, 9.927, 23.44], [7.469, 1.171, 21.688], [0.391, 1.824, 17.795], [10.232, 8.232, 19.377], [0.033, 0.611, 12.522], [4.566, 7.765, 15.578], [7.259, 9.528, 14.62], [6.652, 4.786, 19.06], [8.097, 1.711, 15.749], [4.533, 1.103, 13.413], [9.939, 3.646, 13.196], [3.009, 1.404, 11.605], [9.077, 4.469, 18.077], [4.729, 5.356, 17.272], [3.29, 0.889, 17.585], [10.222, 0.311, 14.278], [9.073, 9.459, 14.701], [9.805, 0.982, 19.564], [2.344, 7.048, 15.742], [4.78, 1.276, 15.757], [1.014, 10.303, 15.505], [6.806, 0.821, 14.872], [3.398, 9.64, 12.388], [3.876, 9.754, 15.03]]}, "run_times": ["melt and quench of 2 cells with the learned potential PET-MAD, 64 runs (164 atoms): 2,057 to 6,006 s each on 4 vCPUs (AMD EPYC, Intel Xeon).", "r²SCAN relaxation in VASP, 128 runs (164 atoms): 803 to 10,857 s each on 16 vCPUs (AMD EPYC, Intel Xeon).", "HSE06 single point in VASP, 4 runs (164 atoms): 1,574 to 2,315 s each on 16 vCPUs (AMD EPYC, Intel Xeon)."]}